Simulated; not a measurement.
{"formula": "Mg30CoAlO32", "space_group": "P4/mmm", "property": "orbital make-up of the electronic states", "method": {"name": "r²SCAN+U (U = 2.3 eV on Co), with Löwdin's projections of the states", "program": "our DFT code", "known_error": "In our tests on eleven compounds of Cr to Ni, VASP's U, which acts on other orbitals than our DFT code's, gave the d states 1 to 9 points more of the valence edge, in one made the lowest empty state another band's, and moved the d states' centre up by up to 0.4 eV and the anion's p down by up to 0.6 in the five where those were compared, while another choice of orbitals often changes a share by 10 to 60% of itself."}, "notes": ["Our DFT code projects the states on free atoms' orbitals, made orthogonal by Löwdin's method, and our own script averages over energy, so counts and shares are approximate.", "A shell's centre is the mean energy of the middle 80% of its filled states, over all its element's atoms, and its marks are the means around their 10% and 90% points. Its count includes its share of the bonds, so a formally empty shell has one too.", "What a shell has below the lowest energy that is counted, as in the 2s bands of N, O and F, is left out, so its count can be short.", "Energies are from the valence-band top, and states are counted down to −12 eV. A shell may have gaps between its marks, so its centre is a mean and needn't be a level. Weight in a distant band can pull a mark far out, and the centre too.", "The U lowers the filled states of the shell that it acts on and raises the empty ones, so these figures depend on its size.", "The shares of the highest filled and the lowest empty state are means over any states that are degenerate with them. Those within 0.3 eV can differ, since a flatter band nearby can outweigh that state.", "The remaining notes are on the crystal's structure and ground state.", "In our tests on oxides, the gap in r²SCAN with a U missed measured ones by 0.5 eV on average, and was about as often too wide as too narrow.", "r²SCAN+U can choose the wrong magnetic order, or give one to a crystal that really has none."], "caution": "Some of these results are doubtful; see the notes after them.", "values": {"filled_shells": {"Co 3d": {"electrons_per_atom": 7.9, "centre_eV": -0.86, "lower_mark_eV": -3.7, "upper_mark_eV": -0.1}, "Al 3p": {"electrons_per_atom": 0.7, "centre_eV": -6.99, "lower_mark_eV": -7.6, "upper_mark_eV": -5.2}, "O 2p": {"electrons_per_atom": 5.5, "centre_eV": -5.17, "lower_mark_eV": -7.2, "upper_mark_eV": -3.9}}, "shares_within_0.3_eV_of_the_valence_band_top_percent": {"Co 3d": 92, "O 2p": 6, "the rest": 2}, "shares_within_0.3_eV_of_the_conduction_band_bottom_percent": {"O 2p": 4, "the rest": 96}, "shares_of_the_highest_filled_state_percent": {"Co 3d": 91, "O 2p": 7, "the rest": 2}, "shares_of_the_lowest_empty_state_percent": {"O 2p": 1, "the rest": 99}, "other_spins_edge_below_the_valence_band_top_eV": 0.7, "other_spins_edge_above_the_conduction_band_bottom_eV": 0.01, "top_and_bottom_have_opposite_spins": true}, "structure": {"cell": {"a": 8.399, "c": 8.409}, "sites": [["Mg", "1a", 0, 0, 0], ["Mg", "1b", 0, 0, 0.5], ["Mg", "2e", 0, 0.5, 0.5], ["Mg", "2f", 0, 0.5, 0], ["Mg", "4j", 0.2521, 0.2521, 0], ["Mg", "4k", 0.2499, 0.2499, 0.5], ["Mg", "8s", 0.2503, 0, 0.2488], ["Mg", "8t", 0.2518, 0.5, 0.2463], ["Co", "1c", 0.5, 0.5, 0], ["Al", "1d", 0.5, 0.5, 0.5], ["O", "2g", 0, 0, 0.2515], ["O", "2h", 0.5, 0.5, 0.2773], ["O", "4i", 0, 0.5, 0.2542], ["O", "4l", 0.2489, 0, 0], ["O", "4m", 0.2516, 0, 0.5], ["O", "4n", 0.2399, 0.5, 0], ["O", "4o", 0.2621, 0.5, 0.5], ["O", "8r", 0.2506, 0.2506, 0.2506]], "relaxed_in": "r²SCAN+U (U = 2.3 eV on Co)", "starting_structure": "a calculated one from the Materials Project"}, "ground_state": {"method": "r²SCAN+U", "program": "our DFT code", "energy_above_hull_meV_per_atom": 27, "magnetic_order": "ferromagnetic", "kind_of_order_is_decided_in_this_method": false}, "notes_on_the_results": {"notes": ["The rest of the states lies in shells that aren't named, such as most elements' outer s, or in no orbital, as between the atoms. At the conduction-band bottom it is so large that the named shells are a poor description. Most metals' empty p shells aren't projected on, so their neighbours' counts and shares take in part of that weight.", "The remaining notes are on the crystal's structure and ground state.", "The lowest calculated mixture of competing phases rests on the fitted energy of Co, with which that metal's compounds are usually off by 0.1 eV for each of its atoms, and seldom by over 0.3. Alloys and other metal-rich compounds of Co are left out in r²SCAN+U, and one of them might lower the mixture.", "The magnetic order is undecided, since the lowest states are too close to rank with confidence. The spins lie 8.4 Å or more apart and hardly couple, so they would be paramagnetic at all but the lowest temperatures."]}, "run_times": {"this_property": ["Our DFT code, r²SCAN+U single point with density of states (64 atoms, 3×3×3 k-mesh, 7×7×7 k-mesh for the density of states, spin-polarised): 4.2 min on 16 vCPUs (Intel Xeon)."]}}